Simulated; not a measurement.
{"material": "amorphous SiO₂/largely crystalline HfO₂ with an oxide layer of 75% Ti and 25% Nb", "family": "dipole layers between amorphous silica and largely crystalline hafnia", "design": {"dopant": "Ti", "codopant": "Nb", "share": 25}, "added_cations_1e14_per_cm2": {"Nb": 1.81, "Ti": 5.44}, "method": "Learned potentials made this structure. NEP89 quenched the two films, and PET-MAD relaxed them, and then, with every mass set to 25 u, melted the middle of the stack at 5000 K, held it at 3200 K for 4.5 ps, cooled it to 1400 K in 9 ps and then to 100 K, and relaxed it. r²SCAN at 500 eV (PAW, Γ point, dipole correction) then relaxed it for up to 12 steps, towards 0.12 eV/Å. Atoms tagged 0 stayed where the potentials put them, and those tagged 2 moved as one body. The undoped stacks' and crystalline oxides' values were calculated beforehand in the DFT code, with the same PAW files. A threshold shift is the vacuum step of a blank, which is the same stack with a layer of HfO₂, less this stack's.", "check_against_measurements": "This method missed its check: for six elements, differences between mean shifts were 0.32 V off, where 0.25 was allowed and predicting no change gives 0.44. That supports a large change's direction, and not its size. The other quantities are unchecked. No measured shift was compared for Nb. Measured with Ti alone, in other stacks: about +0.25 V for 1 nm of its oxide (Maeng et al., Applied Physics Letters 96, 082905, 2010).", "limits": "There is no silicon channel, gate metal or fixed charge, and the layer was put at the interface by hand. The potentials have no explicit long-range electrostatics. PET-MAD's energies favour large dipoles more than r²SCAN's do, so it probably exaggerates differences between layers. The slab's free faces can set its gap. The melt's height is fixed by an assumed volume for each oxide, which the added thickness mostly repeats.", "note": "This is one small glass. Its step scatters from glass to glass by 0.6 to 1.2 V, depending on the layer, so only the mean of many is a prediction. A state's shares are as the DFT code divides it among the atoms, and another division would give other shares.", "zero_of_the_shifts": "The blank only adds HfO₂ to HfO₂, which should shift nothing, yet its vacuum step lies 0.26 ± 0.05 V from that of the stack with no layer, for an unknown cause. So the zero of these shifts is unsure by about that much, and those from the blank were mostly more negative than the measured ones. This layer's mean shift is negative from the blank and positive from the stack with no layer, so the calculation doesn't show which way it moves a threshold.", "threshold_shift_of_all_cells_V": {"mean": -0.107, "standard_error": 0.066, "cells": 125, "mean_from_the_stack_with_no_layer": 0.155}, "r2SCAN": {"vacuum_step_hafnia_less_silica_eV": -1.105, "slab_gap_eV": 2.986, "highest_filled_state_shares": {"O": 0.94, "Si": 0.0, "Hf": 0.06, "Ti": 0.0, "Nb": 0.0}, "lowest_empty_state_shares": {"O": 0.27, "Si": 0.01, "Hf": 0.04, "Ti": 0.51, "Nb": 0.17}, "threshold_shift_V": 0.13, "largest_force_left_eV_per_angstrom": 0.116, "dopants": {"Nb": {"effective_coordination_number": 4.78, "oxygen_bond_angstrom": 1.924, "share_of_its_oxygens_on_Si": 0.3, "share_of_its_oxygens_on_Hf": 0.4}, "Ti": {"effective_coordination_number": 4.64, "oxygen_bond_angstrom": 1.895, "share_of_its_oxygens_on_Si": 0.32, "share_of_its_oxygens_on_Hf": 0.44}}, "Si_O_Si_bridges": 43, "oxygens_on_one_Si": 10, "O_O_bonds": 0}, "structure_from_the_learned_potentials": {"cell_angstrom": [10.5, 10.5, 29.0], "elements": "O O O O O O Si O Si Si Si O O O O O Si Si Si O O O O O O Si Si Si O O O Si O O O O Si O O O O Si O O O O Si Si O O Si Si O O Si O O O O O Si Si Si Si O O O Si O O O Si O O Hf O O Hf O Hf O O O Hf O Hf O O O O Hf O Hf Hf Hf Hf O O O O O O Hf O O O Hf O Hf O O O O Hf O O Hf Hf O O O Hf O O Hf O Hf O O O Hf Hf O O O Hf Hf O O O O Hf O O O Ti Ti Ti O Ti O O O O O O O Nb O Ti Ti O Nb O O O O O O", "tags": "1011100110110100010100100110001000010111100100001000111100111110010101012111221222212211122121112112112221111211222212122112211221112212211122211111111111111111111111111", "positions_angstrom": [[8.342, 2.292, 10.167], [5.072, 6.774, 6.382], [4.972, 6.759, 9.95], [8.101, 4.128, 11.836], [10.301, 8.62, 11.654], [7.881, 7.636, 6.045], [1.552, 8.604, 6.387], [7.251, 8.082, 10.644], [3.975, 5.499, 9.722], [4.148, 9.952, 6.22], [7.14, 9.644, 10.983], [2.464, 5.405, 10.39], [2.979, 3.093, 6.289], [2.249, 2.751, 11.203], [3.766, 5.393, 8.112], [9.77, 1.144, 8.477], [4.413, 2.364, 6.521], [5.403, 9.096, 13.25], [8.202, 1.289, 8.88], [4.452, 4.25, 10.718], [1.189, 4.68, 7.871], [5.832, 3.13, 6.213], [2.107, 0.24, 12.243], [2.469, 7.542, 7.252], [9.342, 5.638, 5.324], [9.428, 9.136, 12.884], [3.039, 1.378, 11.579], [9.357, 4.074, 5.77], [6.7, 7.83, 8.236], [0.802, 9.751, 7.251], [0.737, 7.009, 9.631], [0.252, 5.694, 8.732], [4.373, 0.968, 5.672], [9.897, 6.681, 7.732], [2.63, 5.498, 5.789], [7.379, 5.688, 9.779], [3.447, 0.871, 8.674], [9.111, 2.048, 13.037], [0.732, 9.764, 9.726], [4.063, 1.803, 12.751], [8.968, 6.353, 11.898], [7.42, 2.819, 6.493], [1.883, 1.278, 8.491], [2.692, 4.699, 12.943], [0.444, 3.66, 5.683], [4.423, 2.023, 8.109], [1.805, 4.212, 6.414], [0.62, 0.262, 8.49], [2.181, 4.192, 15.678], [3.784, 10.035, 7.812], [9.432, 7.019, 6.192], [6.34, 7.835, 6.659], [2.311, 8.309, 11.226], [9.841, 4.853, 9.786], [6.542, 7.062, 9.643], [9.887, 10.145, 14.096], [8.34, 2.939, 5.084], [7.462, 1.465, 7.426], [3.834, 8.853, 13.262], [3.729, 0.736, 10.258], [2.928, 4.213, 11.434], [8.601, 5.262, 10.765], [2.456, 9.189, 12.566], [3.541, 6.37, 6.837], [8.438, 3.956, 7.169], [7.434, 0.015, 9.635], [2.795, 9.296, 5.515], [8.157, 2.509, 11.793], [5.598, 9.187, 6.095], [8.18, 9.894, 12.208], [0.24, 7.899, 5.648], [0.868, 8.344, 10.477], [7.815, 3.163, 21.897], [3.755, 4.931, 20.248], [2.528, 6.531, 19.781], [1.215, 4.916, 20.258], [7.814, 10.164, 21.898], [3.976, 1.41, 22.395], [9.037, 3.241, 18.262], [1.311, 6.659, 23.49], [7.859, 1.412, 23.855], [10.343, 6.661, 22.096], [10.342, 3.16, 22.098], [7.553, 3.221, 19.709], [2.606, 4.909, 23.866], [1.311, 3.159, 23.49], [7.773, 8.763, 15.916], [3.727, 6.981, 18.136], [6.35, 10.232, 18.1], [7.858, 4.911, 23.853], [6.566, 3.158, 23.484], [3.818, 3.03, 18.079], [9.228, 4.91, 22.382], [2.596, 3.33, 19.771], [3.034, 5.846, 16.59], [7.663, 10.263, 19.795], [0.165, 1.409, 23.91], [8.964, 1.434, 20.173], [5.674, 10.394, 14.223], [5.419, 1.408, 23.916], [5.052, 1.206, 16.468], [8.96, 10.302, 18.201], [1.312, 10.158, 23.49], [0.164, 4.91, 23.912], [2.565, 6.662, 21.908], [9.012, 8.577, 20.243], [10.376, 4.765, 18.773], [6.611, 4.98, 19.688], [4.95, 1.316, 18.613], [10.341, 10.159, 22.099], [0.528, 8.642, 16.691], [3.455, 1.428, 20.19], [5.089, 10.159, 22.103], [6.565, 6.658, 23.483], [2.606, 1.412, 23.867], [5.418, 8.408, 23.915], [5.13, 8.399, 18.449], [9.229, 1.41, 22.382], [0.937, 2.84, 18.723], [2.564, 3.164, 21.907], [7.816, 6.663, 21.897], [7.667, 6.622, 19.658], [10.152, 1.577, 16.364], [2.606, 8.411, 23.864], [3.978, 8.409, 22.393], [1.292, 8.214, 19.666], [10.178, 8.692, 18.568], [5.418, 4.909, 23.915], [7.858, 8.41, 23.852], [5.243, 8.688, 16.316], [2.442, 9.965, 19.825], [5.246, 3.384, 16.518], [0.164, 8.408, 23.912], [5.089, 3.159, 22.103], [3.769, 8.329, 20.277], [6.566, 10.158, 23.485], [9.229, 8.409, 22.382], [10.362, 4.451, 13.475], [3.82, 10.076, 18.402], [6.519, 8.384, 19.917], [5.09, 6.658, 22.101], [3.976, 4.909, 22.394], [2.564, 10.165, 21.908], [9.024, 4.876, 20.284], [6.347, 1.416, 20.076], [1.447, 4.971, 14.279], [9.086, 5.779, 13.666], [6.277, 10.338, 16.153], [9.362, 7.8, 13.867], [10.07, 1.533, 18.202], [1.571, 5.725, 17.979], [4.911, 5.313, 16.244], [9.411, 6.681, 18.441], [6.133, 7.823, 13.883], [6.438, 2.828, 17.962], [0.833, 0.13, 18.86], [6.722, 1.85, 12.131], [0.519, 7.876, 15.064], [7.627, 0.984, 15.373], [9.262, 1.237, 14.743], [5.658, 1.701, 13.553], [6.651, 7.027, 17.731], [6.73, 7.324, 15.764], [10.406, 6.083, 15.182], [5.704, 9.701, 11.751], [7.705, 5.869, 14.913], [5.788, 3.088, 14.622], [1.42, 8.773, 13.721], [2.219, 6.749, 15.021]]}, "structure_after_r2SCAN": {"cell_angstrom": [10.5, 10.5, 29.0], "elements": "O O O O O O Si O Si Si Si O O O O O Si Si Si O O O O O O Si Si Si O O O Si O O O O Si O O O O Si O O O O Si Si O O Si Si O O Si O O O O O Si Si Si Si O O O Si O O O Si O O Hf O O Hf O Hf O O O Hf O Hf O O O O Hf O Hf Hf Hf Hf O O O O O O Hf O O O Hf O Hf O O O O Hf O O Hf Hf O O O Hf O O Hf O Hf O O O Hf Hf O O O Hf Hf O O O O Hf O O O Ti Ti Ti O Ti O O O O O O O Nb O Ti Ti O Nb O O O O O O", "tags": "1011100110110100010100100110001000010111100100001000111100111110010101012111221222212211122121112112112221111211222212122112211221112212211122211111111111111111111111111", "positions_angstrom": [[8.252, 2.394, 10.048], [5.072, 6.774, 6.382], [5.046, 6.744, 9.951], [8.103, 4.12, 11.829], [10.327, 8.584, 11.646], [7.881, 7.636, 6.045], [1.552, 8.604, 6.387], [7.382, 8.046, 10.624], [4.024, 5.51, 9.712], [4.148, 9.952, 6.22], [7.234, 9.603, 10.975], [2.52, 5.452, 10.394], [2.979, 3.093, 6.289], [2.306, 2.762, 11.174], [3.766, 5.393, 8.112], [9.77, 1.144, 8.477], [4.413, 2.364, 6.521], [5.477, 9.14, 13.153], [8.202, 1.289, 8.88], [4.491, 4.239, 10.675], [1.189, 4.68, 7.871], [5.832, 3.13, 6.213], [2.244, 0.288, 12.245], [2.469, 7.542, 7.252], [9.342, 5.638, 5.324], [9.512, 9.147, 12.898], [3.159, 1.433, 11.575], [9.357, 4.074, 5.77], [6.7, 7.83, 8.236], [0.802, 9.751, 7.251], [0.756, 7.011, 9.612], [0.252, 5.694, 8.732], [4.373, 0.968, 5.672], [9.897, 6.681, 7.732], [2.63, 5.498, 5.789], [7.468, 5.693, 9.806], [3.447, 0.871, 8.674], [9.336, 2.006, 12.7], [0.697, 9.772, 9.727], [4.202, 1.902, 12.712], [9.159, 6.264, 11.983], [7.42, 2.819, 6.493], [1.883, 1.278, 8.491], [2.699, 4.709, 12.898], [0.444, 3.66, 5.683], [4.423, 2.023, 8.109], [1.805, 4.212, 6.414], [0.62, 0.262, 8.49], [2.59, 4.329, 15.634], [3.784, 10.035, 7.812], [9.432, 7.019, 6.192], [6.34, 7.835, 6.659], [2.36, 8.363, 11.133], [9.894, 4.838, 9.809], [6.615, 7.049, 9.644], [10.008, 10.236, 14.017], [8.34, 2.939, 5.084], [7.462, 1.465, 7.426], [3.92, 8.819, 13.179], [3.789, 0.75, 10.243], [2.972, 4.225, 11.395], [8.674, 5.254, 10.812], [2.563, 9.224, 12.475], [3.541, 6.37, 6.837], [8.438, 3.956, 7.169], [7.547, -0.011, 9.652], [2.795, 9.296, 5.515], [8.191, 2.519, 11.682], [5.598, 9.187, 6.095], [8.205, 9.825, 12.255], [0.24, 7.899, 5.648], [0.883, 8.348, 10.455], [8.077, 3.556, 21.629], [3.994, 5.321, 19.98], [2.744, 6.908, 19.538], [1.449, 5.29, 20.006], [8.076, 10.557, 21.63], [4.238, 1.802, 22.126], [9.294, 3.622, 17.987], [1.573, 7.051, 23.221], [8.12, 1.804, 23.586], [10.605, 7.053, 21.827], [10.604, 3.553, 21.829], [7.804, 3.594, 19.436], [2.867, 5.302, 23.597], [1.573, 3.551, 23.222], [7.828, 9.034, 15.681], [3.98, 7.303, 17.917], [6.56, 10.559, 17.833], [8.12, 5.303, 23.584], [6.827, 3.55, 23.216], [4.125, 3.457, 17.805], [9.49, 5.302, 22.114], [2.852, 3.718, 19.494], [3.344, 6.092, 16.417], [7.889, 10.629, 19.531], [0.427, 1.801, 23.642], [9.219, 1.817, 19.884], [5.738, 10.452, 14.087], [5.68, 1.8, 23.647], [5.326, 1.577, 16.122], [9.179, 10.646, 17.939], [1.573, 10.55, 23.222], [0.426, 5.303, 23.643], [2.826, 7.055, 21.64], [9.259, 8.953, 19.992], [10.616, 5.14, 18.51], [6.862, 5.339, 19.46], [5.193, 1.693, 18.288], [10.603, 10.551, 21.83], [0.837, 8.854, 16.526], [3.71, 1.819, 19.895], [5.351, 10.551, 21.834], [6.827, 7.05, 23.215], [2.868, 1.805, 23.598], [5.68, 8.8, 23.647], [5.336, 8.758, 18.281], [9.49, 1.802, 22.114], [1.194, 3.209, 18.446], [2.825, 3.556, 21.639], [8.078, 7.055, 21.629], [7.926, 6.988, 19.428], [10.3, 1.855, 16.108], [2.868, 8.804, 23.596], [4.239, 8.801, 22.124], [1.552, 8.611, 19.432], [10.434, 9.085, 18.348], [5.68, 5.301, 23.647], [8.119, 8.803, 23.584], [5.387, 8.901, 16.151], [2.689, 10.37, 19.562], [5.571, 3.747, 16.218], [0.426, 8.8, 23.644], [5.351, 3.551, 21.834], [4.018, 8.73, 20.013], [6.827, 10.55, 23.216], [9.491, 8.801, 22.114], [10.406, 4.304, 13.733], [4.05, 10.454, 18.128], [6.771, 8.778, 19.71], [5.352, 7.05, 21.832], [4.238, 5.301, 22.126], [2.825, 10.557, 21.64], [9.272, 5.258, 20.015], [6.582, 1.793, 19.77], [1.582, 4.945, 14.324], [9.242, 5.75, 13.774], [6.491, 10.487, 15.904], [9.501, 7.833, 13.917], [10.298, 1.906, 17.952], [1.831, 6.062, 17.737], [5.267, 5.733, 15.982], [9.663, 7.066, 18.195], [6.25, 7.872, 13.771], [6.749, 3.176, 17.645], [1.062, 0.502, 18.611], [6.819, 1.802, 12.125], [0.711, 7.929, 14.994], [7.74, 1.226, 14.969], [9.436, 1.407, 14.486], [5.792, 1.853, 13.586], [6.874, 7.356, 17.59], [6.844, 7.47, 15.636], [10.61, 6.11, 15.2], [5.756, 9.665, 11.632], [7.86, 5.947, 14.977], [6.032, 3.452, 14.319], [1.501, 8.818, 13.609], [2.386, 6.807, 14.856]]}, "run_times": ["melt and quench of 2 cells with the learned potential PET-MAD, 64 runs (169 atoms): 2,472 to 5,498 s each on 4 vCPUs (AMD EPYC, Intel Xeon).", "r²SCAN relaxation, 127 runs (169 atoms): 113 to 826 s each on 16 vCPUs (AMD EPYC, Intel Xeon).", "HSE06 single point, 4 runs (169 atoms): 507 to 950 s each on 16 vCPUs (AMD EPYC, Intel Xeon)."]}